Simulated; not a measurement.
{"formula": "LaPdAs", "space_group": "P6_3/mmc", "property": "plasma frequency and Fermi velocity", "method": {"name": "r²SCAN", "program": "The DFT code and BoltzTraP2 26.3.1", "known_error": "In our tests on 28 metals, its plasma frequencies missed the measured ones by 13% in the median and were mostly too high, most of all in the magnets Fe and FeSn, at 1.7 and 2.6 times the measured."}, "notes": ["BoltzTraP2 interpolated the bands from 336 irreducible k-points. The sums over the Fermi surface are at 300 K, without spin–orbit coupling. The plasma frequency is Drude's, unscreened. All electrons are taken to have one mean free path λ, which isn't calculated. Correlations that make electrons heavier are left out."], "caution": "Some of these results are doubtful; see the notes after them.", "structure": {"cell": {"a": 4.408, "c": 8.004}, "sites": [["La", "2a", 0, 0, 0], ["Pd", "2c", "1/3", "2/3", 0.25], ["As", "2d", "1/3", "2/3", 0.75]], "relaxed_in": "r²SCAN", "starting_structure": "a calculated one from the Open Quantum Materials Database"}, "values": {"plasma_frequency_eV": 1.07, "rms_fermi_velocity_1e5_m_per_s": 2.97, "resistivity_times_mean_free_path_1e-16_ohm_m2": 153, "lowest_plasma_frequency_eV": 0.55, "highest_plasma_frequency_eV": 1.25, "resistivity_times_mean_free_path_along_best_axis_1e-16_ohm_m2": 116, "resistivity_times_mean_free_path_along_worst_axis_1e-16_ohm_m2": 426}, "ground_state": {"method": "r²SCAN", "program": "dft", "energy_above_hull_meV_per_atom": 0, "magnetic_order": "none"}, "notes_on_the_results": {"notes": ["The plasma frequency is 1.25 eV in the ab plane and 0.55 along c, with a root mean square of 1.07. On their own k-mesh, these sums have 0.11 states per eV and atom at the Fermi level.", "The resistivity times λ is 116 × 10⁻¹⁶ Ω m² in the ab plane and 426 along c, with a harmonic mean of 153.", "In this method it has few carriers, whose number rests on a slight overlap of the bands, so these figures are only rough.", "The remaining notes are on the crystal's structure and ground state.", "The crystal's relaxation began in space group P6_3mc with 6 atoms in the primitive cell, and ended within 0.03 Å of the higher symmetry of space group P6_3/mmc."]}, "run_times": {"this_property": ["r²SCAN single point with band energies, 2 runs (6 atoms, 405 k-points): 20 s (bands at 64 k-points) and 26 s (bands at 135 k-points) on 4 vCPUs (AMD EPYC).", "r²SCAN single point with band energies, 3 runs (6 atoms, 405 k-points): from 11 s (bands at 336 k-points) to 14 s (bands at 320 k-points) on 16 vCPUs (AMD EPYC), summing to 38 s.", "BoltzTraP2, band interpolation and Boltzmann transport, 3 runs (6 atoms, 6 bands): from 3 s (64 irreducible k-points) to 4 s (336 irreducible k-points) on 4 vCPUs (AMD EPYC), summing to 10 s.", "Together these used 14 vCPU-minutes."]}}